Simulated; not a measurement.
{"formula": "Mg2Fe3Sn", "space_group": "R-3m", "property": "magnetocrystalline anisotropy and orbital moments", "method": {"name": "r²SCAN with spin–orbit coupling, in the projected form, by second variation, summed by tetrahedra, without the spins' canting", "program": "dft", "known_error": "On 20 ferromagnetic metals in our tests, given their measured structures and orders, it had the measured easy direction for 16 and the anisotropy constant within a factor of two for 10, but another order can reverse its sign. r²SCAN has no unique form for spins that can tilt. On 60 random magnets with small cells, in the DFT code but with smearing, older PAW data and coarser k-meshes, the spin–orbit part in its multicollinear form, which we trust less, differed from the projected form's by a median of 21%, and had the other sign for 6."}, "notes": ["The anisotropy is for 0 K, and includes the dipolar energy. We haven't tested the orbital moments against measurements.", "The remaining notes are on the crystal's structure and ground state.", "r²SCAN puts the magnetic metals Cr, Fe and Co too low in energy beside many of their compounds, so one that has been made can seem unstable, most of all where that element is among its competing phases.", "r²SCAN can give a metal moments that are too large, or that the real one lacks, and can choose the wrong order."], "values": {"anisotropy_constant_MJ_per_m3": -1.91, "anisotropy_energy_meV_per_magnetic_atom": -0.39, "easy_plane_at_right_angles_to": "c", "direction_is_clear_of_the_k_point_error": true, "orbital_moments_μB": {"spins along c": {"Fe": 0.052}, "spins along a": {"Fe": 0.073}}}, "structure": {"cell": {"a": 5.153, "c": 12.914}, "sites": [["Mg", "6c", 0, 0, 0.381], ["Fe", "9d", 0.5, 0, 0.5], ["Sn", "3a", 0, 0, 0]], "relaxed_in": "r²SCAN", "starting_structure": "a guess, made by putting other elements into a structure that a learned potential had relaxed, and scaling its cell"}, "ground_state": {"method": "r²SCAN", "program": "dft", "energy_above_hull_meV_per_atom": 230, "magnetic_order": "antiferromagnetic"}, "notes_on_the_results": {"notes": ["In the calculated order, spins are parallel out to 4.46 Å, and opposed in all of the Fe–Fe pairs at 4.55 Å and in none at 5.15 Å. The real crystal's pattern can be another.", "Spin–orbit coupling is added to the collinear state by second variation. In r²SCAN the spin moments within atomic spheres are Mg ±0.04, Fe ±2.74 μB.", "The spins lie in the plane at right angles to c. Along c they cost 0.393 meV per magnetic atom more, so K = −1.91 MJ/m³, to within about 0.07 from the k-points and how they are summed.", "In meV per magnetic atom, the energy along a less that along c is made of −0.237 from spin–orbit coupling in second variation with smearing, −0.031 from removing the smearing and −0.126 from the dipolar fields between the atoms (without a sample's shape). Half the change in each element's spin–orbit energy is Mg −0.006, Fe −0.230, Sn −0.002. That splits what two elements cause together equally between them, and would add up to the first part if second order were exact.", "Orbital moments are means over a site's atoms, projected on orthogonalised (Löwdin) atomic orbitals, in second variation, and positive where parallel to the atom's spin.", "The dipolar part is summed over the spin density of the run without spin–orbit coupling. It leaves out each atom's field on itself, taking an atom to be all the points that lie nearest to it.", "In its projected form, r²SCAN sees the spin density only along the direction that is being tested, so a tilt of the spins away from that direction has no exchange field. Symmetry lets the spins cant when they lie along some of these directions. The projected form leaves out the energy of that canting, which can exceed the whole anisotropy, and reverse its sign.", "The finest k-mesh has 1,568 points. The directions' energies are summed on it by tetrahedra, which have no smearing but converge more slowly with the k-mesh. The density, the spin and orbital moments and the elements' shares have a Gaussian smearing of 0.1 eV. The PAW data and the cutoff, of 561 eV, are the defaults of the DFT code."]}, "run_times": {"this_property": ["r²SCAN single point (12 atoms, 196 k-points, spin-polarised): 20 s on 4 vCPUs (Intel Xeon).", "NumPy and SciPy, dipolar sum over the spin density: 6 s on 4 vCPUs (Intel Xeon).", "r²SCAN single point with force-theorem magnetic anisotropy, continued from the converged state (12 atoms, 196 k-points, 1,568-point k-mesh for the non-self-consistent bands, spin-polarised): 4.5 min on 4 vCPUs (Intel Xeon).", "Together these used 20 vCPU-minutes."]}}